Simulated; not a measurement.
{"formula": "SrCeAg2F8", "space_group": "Pmmm", "property": "orbital make-up of the electronic states", "method": {"name": "r²SCAN, with Löwdin's projections of the states", "program": "our DFT code", "known_error": "In our tests on 61 crystals, our DFT code and VASP agreed within 0.05 eV on a centre and 1 point on a share nine times in ten, but another choice of orbitals often changes a share by 10 to 60% of itself, and typically moves a centre by 0.1 eV, or by 0.3 for an early metal's d and 0.7 for a metal's p."}, "notes": ["Our DFT code projects the states on free atoms' orbitals, made orthogonal by Löwdin's method, and our own script averages over energy, so counts and shares are approximate.", "A shell's centre is the mean energy of the middle 80% of its filled states, over all its element's atoms, and its marks are the means around their 10% and 90% points. Its count includes its share of the bonds, so a formally empty shell has one too.", "What a shell has below the lowest energy that is counted, as in the 2s bands of N, O and F, is left out, so its count can be short.", "Energies are from the valence-band top, and states are counted down to −12 eV. A shell may have gaps between its marks, so its centre is a mean and needn't be a level. Weight in a distant band can pull a mark far out, and the centre too.", "The shares of the highest filled and the lowest empty state are means over any states that are degenerate with them. Those within 0.3 eV can differ, since a flatter band nearby can outweigh that state.", "The rest of the states lies in shells that aren't named, such as most elements' outer s, or in no orbital, as between the atoms. Most metals' empty p shells aren't projected on, so their neighbours' counts and shares take in part of that weight.", "The empty d shell of Sr is projected on for the shares, and not for the counts.", "The d shells of Sr and Ce are wide enough to take in part of the neighbours' states, so their weight in the filled states can be too high.", "These states are calculated without spin–orbit coupling, which would split Ce 4f.", "The remaining notes are on the crystal's structure and ground state.", "r²SCAN puts Cu's and Ag's filled d levels too high, so such a compound's gap is typically 1 to 2 eV too narrow, and can close."], "structure": {"cell": {"a": 3.988, "b": 5.766, "c": 8.021}, "sites": [["Ag", "2q", 0, 0, 0.2347], ["Sr", "1f", 0.5, 0.5, 0], ["Ce", "1h", 0.5, 0.5, 0.5], ["F", "2m", 0, 0.2568, 0], ["F", "2n", 0, 0.2822, 0.5], ["F", "4v", 0.5, 0.2716, 0.2768]], "relaxed_in": "r²SCAN", "starting_structure": "a calculated one from the Alexandria database"}, "values": {"filled_shells": {"Ag 4d": {"electrons_per_atom": 9.9, "centre_eV": -0.7, "lower_mark_eV": -2.4, "upper_mark_eV": -0.2}, "Ce 5d": {"electrons_per_atom": 1.1, "centre_eV": -5.19, "lower_mark_eV": -5.6, "upper_mark_eV": -3.9}, "Ce 4f": {"electrons_per_atom": 0.8, "centre_eV": -3.33, "lower_mark_eV": -4.8, "upper_mark_eV": -0.4}, "F 2p": {"electrons_per_atom": 5.6, "centre_eV": -3.88, "lower_mark_eV": -5.2, "upper_mark_eV": -2.5}}, "shares_within_0.3_eV_of_the_valence_band_top_percent": {"Ag 4d": 77, "F 2p": 20, "Ce 4f": 2, "the rest": 1}, "shares_within_0.3_eV_of_the_conduction_band_bottom_percent": {"Ce 4f": 95, "F 2p": 4, "Ag 4d": 1, "the rest": 1}, "shares_of_the_highest_filled_state_percent": {"Ag 4d": 73, "F 2p": 21, "Ce 4f": 5}, "shares_of_the_lowest_empty_state_percent": {"Ce 4f": 99}}, "ground_state": {"method": "r²SCAN", "program": "our DFT code", "energy_above_hull_meV_per_atom": 25, "magnetic_order": "none"}, "run_times": {"this_property": ["Our DFT code, r²SCAN single point with density of states, 2 runs (12 atoms, 160 k-points, 980-point k-mesh for the density of states): 14 to 34 s each on 16 vCPUs.", "Of these, the runs added for the analysis of the shells (methods run: r²SCAN) used 9.1 vCPU-minutes.", "Of these, the runs added for the analysis of the band edges (methods run: r²SCAN) used 3.7 vCPU-minutes.", "A calculation may also rest on runs that weren't added for it."]}}